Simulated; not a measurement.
{"formula": "K2U2VSe6", "space_group": "C2/m", "property": "orbital make-up of the electronic states", "method": {"name": "r²SCAN+rVV10, with Löwdin's projections of the states", "program": "our DFT code", "known_error": "In our tests on 61 crystals, our DFT code and VASP agreed within 0.05 eV on a centre and 1 point on a share nine times in ten, but another choice of orbitals often changes a share by 10 to 60% of itself, and typically moves a centre by 0.1 eV, or by 0.3 for an early metal's d and 0.7 for a metal's p."}, "notes": ["Our DFT code projects the states on free atoms' orbitals, made orthogonal by Löwdin's method, and our own script averages over energy, so counts and shares are approximate.", "A shell's centre is the mean energy of the middle 80% of its filled states, over all its element's atoms, and its marks are the means around their 10% and 90% points. Its count includes its share of the bonds, so a formally empty shell has one too.", "Energies are from the valence-band top, and states are counted down to −12 eV, or −17 for K 3p, U 6d, V 3d and Se 4p. A shell may have gaps between its marks, so its centre is a mean and needn't be a level. Weight in a distant band can pull a mark far out, and the centre too.", "In reality the 5f states of U are much changed by spin–orbit coupling and by correlation, which are left out, so their figures are only a rough guide.", "The shares of the highest filled and the lowest empty state are means over any states that are degenerate with them. Those within 0.3 eV can differ, since a flatter band nearby can outweigh that state.", "The rest of the states lies in shells that aren't named, such as most elements' outer s, or in no orbital, as between the atoms. Most metals' empty p shells aren't projected on, so their neighbours' counts and shares take in part of that weight.", "The d shell of U is wide enough to take in part of the neighbours' states, so its weight in the filled states can be too high.", "These states are calculated without spin–orbit coupling, which would split Se 4p, and could mix or swap the make-up of the band edges.", "The remaining notes are on the crystal's structure and ground state.", "A partly filled 5f shell has several states in r²SCAN, and a calculation can end in one that is up to 0.1 eV per atom above the lowest, with another gap and another ranking of the magnetic orders.", "The ground state's moments on uranium are the spins alone, without the orbital moments that spin–orbit coupling brings. The real moments on uranium, and their order, may be quite different, or they may vanish.", "r²SCAN puts the filled 5f levels of uranium too high and the empty ones too low, so the real gap may be much wider than r²SCAN's.", "With spin–orbit coupling a gap in r²SCAN+rVV10 is usually too narrow, so it needn't be nearer the real one than the gap without.", "r²SCAN+rVV10 can choose the wrong magnetic order, or give one to a crystal that really has none."], "caution": "The crystal's structure or ground state is in some doubt; see the notes after the results.", "values": {"filled_shells": {"K 3p": {"electrons_per_atom": 6.0, "centre_eV": -14.54, "lower_mark_eV": -14.6, "upper_mark_eV": -14.3}, "U 6d": {"electrons_per_atom": 2.4, "centre_eV": null, "lower_mark_eV": null, "upper_mark_eV": -2.0}, "U 5f": {"electrons_per_atom": 2.9, "centre_eV": -0.97, "lower_mark_eV": -2.6, "upper_mark_eV": -0.2}, "V 3d": {"electrons_per_atom": 3.7, "centre_eV": -1.41, "lower_mark_eV": -3.5, "upper_mark_eV": -0.5}, "Se 4p": {"electrons_per_atom": 4.6, "centre_eV": -2.95, "lower_mark_eV": -4.2, "upper_mark_eV": -1.9}}, "shares_within_0.3_eV_of_the_valence_band_top_percent": {"U 5f": 70, "V 3d": 12, "U 6d": 9, "Se 4p": 7, "the rest": 2}, "shares_within_0.3_eV_of_the_conduction_band_bottom_percent": {"U 5f": 67, "Se 4p": 16, "V 3d": 8, "U 6d": 6, "the rest": 3}, "shares_of_the_highest_filled_state_percent": {"U 5f": 66, "V 3d": 14, "Se 4p": 13, "U 6d": 5, "the rest": 2}, "shares_of_the_lowest_empty_state_percent": {"U 5f": 67, "U 6d": 13, "Se 4p": 11, "V 3d": 6, "the rest": 3}, "other_spins_edge_below_the_valence_band_top_eV": 1.51, "other_spins_edge_above_the_conduction_band_bottom_eV": 1.11, "top_and_bottom_have_opposite_spins": false}, "structure": {"cell": {"a": 6.984, "b": 12.019, "c": 8.077, "beta": 107.05}, "sites": [["K", "4g", 0, 0.1699, 0], ["U", "4h", 0, 0.3324, 0.5], ["V", "2c", 0, 0, 0.5], ["Se", "4i", 0.2493, 0, 0.2997], ["Se", "8j", 0.2297, 0.1581, 0.701]], "relaxed_in": "r²SCAN+rVV10", "starting_structure": "a calculated one from the Alexandria database"}, "ground_state": {"method": "r²SCAN+rVV10", "program": "our DFT code", "energy_above_hull_meV_per_atom": 36, "magnetic_order": "ferromagnetic", "kind_of_order_is_decided_in_this_method": false}, "notes_on_the_results": {"notes": ["Part of U 6d lies far down, among the s bands, which pull its lower mark down to −13.0 eV, and can pull its centre too, which comes out at −4.60 eV, so neither is given as a value.", "The highest energy at which K 3p holds most of the states is −14.41 eV, and the next band begins 0.60 eV above that.", "The remaining notes are on the crystal's structure and ground state.", "The magnetic order is undecided, since the lowest states are too close to rank with confidence."]}, "run_times": {"this_property": ["Our DFT code, r²SCAN+rVV10 single point with density of states (11 atoms, 100 k-points, 700-point k-mesh for the density of states, spin-polarised): 3.0 min on 16 vCPUs (Intel Xeon)."]}}